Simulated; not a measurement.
{"subject": "3C-SiC with Sb on 3.7% of the C sites (1.8×10²¹ cm⁻³)", "series": ["Dopants on 3.7% of the C sites of 3C-SiC (1.8×10²¹ cm⁻³)", "Sb on C in 3C-SiC"], "host": {"name": "3C-SiC", "space_group": "F-43m", "conventional_vectors_ang": {"a": [4.357, 0.0, 0.0], "b": [0.0, 0.0, 4.357], "c": [0.0, -4.357, 0.0]}, "about": "Its lattice was relaxed beforehand in our DFT code, with r²SCAN.", "conduction_edge_at": "X", "valence_edge_at": "Γ"}, "cell": {"about": "One neutral dopant in a periodic cell with the undoped lattice, so the dopants form an ordered array, all of them substitutional, with no pairs, clusters or compensating defects. It doesn't show whether so much can be dissolved, or how much of it would be active in a real sample. In particular, one neutral dopant can't form a negative DX centre by taking another's electron.", "formula": "Si27C26Sb", "nearest_dopants_apart_ang": 9.2, "vectors_ang": [[0.0, 6.535, 6.535], [6.535, 0.0, 6.535], [6.535, 6.535, 0.0]]}, "structure": {"method": "r²SCAN in VASP 6.6.1 (our patched build), on a k-mesh of 3×3×3, through Γ, with our own optimiser. PBEsol first relaxed 6 starts with no symmetry in a cell of 64 atoms: the dopant on its site, with its neighbours moved out or in, with a bond broken in either of two ways, and shaken. r²SCAN then relaxed the lowest few there, each with the symmetry that it nearly had, and the best once more with no symmetry and a bond stretched. The lowest, and up to three others that might be lower at this concentration, were then relaxed in this cell. A form with less symmetry is taken only if it's lower by about 0.03 eV. In r²SCAN, a dopant whose valence differs from the replaced atom's began with a moment, and unless one is given lost it, or was lower without it. A hybrid's own relaxation, which wasn't run, might trap a carrier that this leaves free.", "site": "C site, beside 4 Si", "point_group": "-43m", "keeps_the_site's_symmetry": true, "dopant's_move_ang": 0.0, "bonds_ang": ["Si 2.283", "Si 2.283", "Si 2.283", "Si 2.283"], "the_replaced_atom's_bonds_ang": ["Si 1.887", "Si 1.887", "Si 1.887", "Si 1.887"], "atoms_near_the_dopant_ang": ["Sb 0.000 0.000 0.000", "Si -1.318 1.318 1.318", "Si -1.318 -1.318 -1.318", "Si 1.318 1.318 -1.318", "Si 1.318 -1.318 1.318", "C 2.222 2.222 0.011", "C -2.222 -2.222 0.011", "C 2.222 0.011 2.222", "C -0.011 -2.222 2.222", "C -2.222 0.011 -2.222", "C -0.011 2.222 -2.222", "C 0.011 2.222 2.222", "C -2.222 -0.011 2.222", "C -2.222 2.222 -0.011", "C 0.011 -2.222 -2.222", "C 2.222 -0.011 -2.222", "C 2.222 -2.222 -0.011", "Si 1.089 3.280 1.089", "Si -3.280 -1.089 1.089", "Si 1.089 1.089 3.280", "Si -1.089 -1.089 3.280", "Si -3.280 1.089 -1.089", "Si -1.089 3.280 -1.089", "Si 1.089 -1.089 -3.280", "Si 1.089 -3.280 -1.089", "Si 3.280 -1.089 -1.089", "Si 3.280 1.089 1.089", "Si -1.089 -3.280 1.089", "Si -1.089 1.089 -3.280"]}, "lattice_strain": {"method": "r²SCAN in VASP 6.6.1 (our patched build): the doped cell's stress, less the undoped cell's and corrected for the plane waves' cutoff and the forces left on its atoms, over the host's stiffness. This is the strain that would free the cell, to first order, averaged over the dopant's orientations. It includes the free carriers' own effect. The bands below are at the undoped lattice, and the gap's further change is the undoped host's under this strain, in r²SCAN.", "known_error": "Against measured lattices, for 17 dopants in Si, Ge, diamond, GaAs, GaSb and two oxides, the median error in the strain over the dopants' density was 0.25 Å³, or 9%, with every sign right, which passed our check. In those oxides, Nb's in SrTiO₃ was 1% too large, and Sn's in In₂O₃ 37% too small. It has no layered host.", "mean_linear_strain_percent": 1.386, "linear_strain_over_the_dopants'_density_ang3": 7.73, "gap's_further_change_eV": 0.027}, "bands": {"method": "Each method is a self-consistent run in VASP 6.6.1 (our patched build) on the structure above, with a Gaussian smearing of 0.08 eV and no spin–orbit coupling. Our own script unfolds its orbitals by projecting them on the host's Bloch states. A doped cell's band edge is where most of the weight of the host's edge state has gone, so the dopant's own states may lie in the gap beyond it. Where the dopant splits degenerate states, an edge or valley is the mean of those that fold onto one k-point of the cell. Changes are from the same cell with no dopant, and an edge's own shift is against the mean potential at the cores of the host's atoms beyond the dopant's neighbours. A share on an atom is that of the weight within all the atoms' spheres. Carriers count as free where over half of their orbital (or 35%, if that gives a whole number of them) lies on the host's few states nearest the edge, or nearly all on its nearest dozen, and the edge itself holds some. Two filled orbitals that share one such state evenly count as one. The plane waves reach 430 eV, with the PAW files C_GW, Sb_GW and Si_GW. The undoped host's Fermi surface for that many carriers comes from fine k-meshes of its primitive cell, in the same method, at 0 K, and gives the rigid bands' values. The unfolded band's shift and slope at 2 pairs of k-points then give the values with the dopant, and those with the same carriers in a uniform background in its place. Those points lie away from the array's Bragg planes, on HSE06's surface for the nearest of 0.5, 1, 2 or 3 carriers in the cell. An ordered array also slows an orbital just by mixing in the host's states that it folds nearby, as a random alloy wouldn't. So the slope is divided by that which the same mixture of up to 14 of the nearest would have in the rigid bands. The Fermi level and the edges keep the array's repulsion between those states, except among nearly level ones, whose mean is taken. The optical mass is ne²/ε₀ωp², with ωp unscreened, so a measured plasma edge lies lower by about √ε∞. It has no enhancement by phonons. None of these functionals has the carriers' dynamical screening, which narrows a real doped crystal's gap, and only the hybrid has part of their exchange. The array folds host states near the conduction edge onto each other, and the dopant's self-consistent potential mixes them. The scattering potential is the root-mean-square matrix element between those that first become nearly level, about 0.89 eV from the edge and 0.96 Å⁻¹ apart, times the cell's volume. Where a second band is nearly level at the same wavevector, the mean includes the element with it too, which may be zero by symmetry. In the Born approximation the rate of scattering between them goes as its square. It isn't a mobility, and says nothing of scattering between other states. It's left out where the dopant mixes them strongly with further levels. Levels are from the doped cell's valence edge, and their ranges are over the k-points that were run. The dopant's own are the states with over a quarter of their weight on it, within the energies that were looked at. For these levels, an edge that isn't well defined is taken as the undoped cell's, aligned by the potential at the cores, or, in a cell with no free carriers or partly filled band, as its lowest empty level, if that is higher.", "known_error": "The masses missed our check against measured plasma energies: for 10 pairs of host and dopant, HSE06's median error was 32%, and the meta-GGAs' 19 to 34%. In HSE06, Mo in In₂O₃ got no mass, and counts as a miss. P in Ge was within 1%, Sn in In₂O₃ about 10% too light, C in GaAs 45% too heavy, and Nb in SrTiO₃ 65% too light. Two labs' masses for Al in ZnO themselves differ by a factor of 1.8. The rise of the absorption edge, or of the Fermi level over the valence edge, missed our check: for 10 donors in oxides and GaN, HSE06's was always above the measured one, by a median of 0.24 eV, or 82%, and the meta-GGAs' by 0.23 to 0.29 eV. It had the right order in 39 of the 41 pairs of one lab's samples that differ by over 0.05 eV. The gap's narrowing by carriers missed our check: for Si in β-Ga₂O₃ and Zn in GaAs, HSE06 gave only about 12% of that inferred from measurements, and the meta-GGAs about 5%. In our tests on F in ZnO and Al in Si, a cutoff of 620 eV with finer grids moved the meta-GGAs' change of gap, Fermi level and mass by at most 1%. For Al in 54 atoms of Si, a finer k-mesh moved HSE06's by 3%, 1% and under 1%. The array's shape matters. For 147 dopants in two shapes of cell, scaled to one concentration, r²SCAN's change of gap differed by a median of 0.012 eV (28% of it), and for one in ten by over 0.04 eV, or more than its own size. Between two shapes of cell, for 120 donors and acceptors in r²SCAN, the dopant's effect on the Fermi level differed by a median of 0.006 eV (2% of its depth), and for one in ten by over 0.04 eV (9%). Its effect on the mass differed by under 4% of the mass for nine in ten.", "HSE06, a screened hybrid": {"k_mesh": "2×2×2, through Γ", "spin": "It was run without spin.", "outcome": "Each dopant gives 1 free electron to the host's conduction band, or 1.8×10²¹ cm⁻³.", "undoped_gap_eV": 2.224, "conduction_edge": {"shift_eV": -0.243, "weight_kept_percent": 94, "on_the_dopant_percent": 5.6}, "valence_edge": {"note": "It isn't well defined, since the dopant spreads its weight over levels that lie well apart.", "split_between": [{"shift_eV": -0.345, "weight_percent": 60}, {"shift_eV": 0.77, "weight_percent": 35}]}, "free_electrons": {"with_the_dopant": {"fermi_level_above_the_conduction_edge_eV": 0.676, "optical_mass_in_electron_masses": 0.364, "unscreened_plasma_energy_eV": 2.61}, "undoped_in_a_uniform_background": {"gap_change_eV": -0.076, "fermi_level_above_the_conduction_edge_eV": 0.745, "optical_mass_in_electron_masses": 0.363, "unscreened_plasma_energy_eV": 2.61}, "undoped_with_rigid_bands": {"fermi_level_above_the_conduction_edge_eV": 0.728, "optical_mass_in_electron_masses": 0.37, "unscreened_plasma_energy_eV": 2.58, "states_at_the_fermi_level_per_eV_cm3": 4.2e+21}}, "band_at_the_fermi_surface": {"slope_over_the_undoped_band's": 1.02, "at_each_pair_of_k_points": [1.02, 1.02], "with_only_the_seven_nearest_put_down_to_the_array": 1.01, "with_the_array's_own_slowing": 0.85, "weight_kept_percent": 82, "on_the_dopant_percent": 5.8, "mostly_in_its_shell": "s", "on_the_replaced_atom_when_undoped_percent": 1.2}, "scattering_potential_for_electrons_eV_ang3": 110.0, "impurity_bands_in_the_gap": [{"range_at_its_few_k_points_eV": [0.05, 0.77], "on_the_dopant_percent": 34, "on_its_neighbours_percent": 14, "can_hold_electrons": 4}], "dopant's_own_levels": [{"shell": "p", "range_at_its_few_k_points_eV": [0.33, 0.77], "on_the_dopant_percent": 34}], "energies_looked_at_eV": [-0.3, 5.5], "notes": ["Its k-mesh is too coarse to give a wide band's mean level or filling, and may part one such band into several entries."]}, "r²SCAN, a meta-GGA": {"k_mesh": "6×6×6, through Γ", "spin": "It was run without spin.", "outcome": "Each dopant gives 1 free electron to the host's conduction band, or 1.8×10²¹ cm⁻³.", "undoped_gap_eV": 1.72, "conduction_edge": {"shift_eV": -0.18, "weight_kept_percent": 94, "on_the_dopant_percent": 5.5}, "valence_edge": {"note": "It isn't well defined, since the dopant spreads its weight over levels that lie well apart.", "split_between": [{"shift_eV": -0.335, "weight_percent": 59}, {"shift_eV": 0.724, "weight_percent": 36}]}, "free_electrons": {"with_the_dopant": {"fermi_level_above_the_conduction_edge_eV": 0.639, "optical_mass_in_electron_masses": 0.383, "unscreened_plasma_energy_eV": 2.54}, "undoped_in_a_uniform_background": {"gap_change_eV": -0.016, "fermi_level_above_the_conduction_edge_eV": 0.712, "optical_mass_in_electron_masses": 0.379, "unscreened_plasma_energy_eV": 2.55}, "undoped_with_rigid_bands": {"fermi_level_above_the_conduction_edge_eV": 0.711, "optical_mass_in_electron_masses": 0.38, "unscreened_plasma_energy_eV": 2.55, "states_at_the_fermi_level_per_eV_cm3": 4.3e+21}, "rigid_bands'_change_with_spin_orbit_coupling": {"fermi_level's_depth_eV": 0.0, "optical_mass_percent": 0}}, "band_at_the_fermi_surface": {"slope_over_the_undoped_band's": 0.99, "at_each_pair_of_k_points": [0.99, 0.99], "with_only_the_seven_nearest_put_down_to_the_array": 0.98, "with_the_array's_own_slowing": 0.82, "weight_kept_percent": 81, "on_the_dopant_percent": 5.6, "mostly_in_its_shell": "s", "on_the_replaced_atom_when_undoped_percent": 1.1}, "scattering_potential_for_electrons_eV_ang3": 110.0, "impurity_bands_in_the_gap": [{"mean_eV": 0.36, "range_eV": [-0.05, 0.72], "filled_percent": 100, "on_the_dopant_percent": 33, "on_its_neighbours_percent": 14, "can_hold_electrons": 4}], "dopant's_own_levels": [{"shell": "p", "lies": "in the gap", "mean_eV": 0.33, "range_eV": [-0.11, 0.72], "filled_percent": 100, "on_the_dopant_percent": 33}], "energies_looked_at_eV": [-0.9, 5.0]}, "TASK, a meta-GGA made for band gaps": {"k_mesh": "6×6×6, through Γ", "spin": "It was run without spin.", "outcome": "Each dopant gives 1 free electron to the host's conduction band, or 1.8×10²¹ cm⁻³.", "undoped_gap_eV": 1.99, "conduction_edge": {"shift_eV": -0.238, "weight_kept_percent": 93, "on_the_dopant_percent": 5.4}, "valence_edge": {"note": "It isn't well defined, since the dopant spreads its weight over levels that lie well apart.", "split_between": [{"shift_eV": -0.344, "weight_percent": 59}, {"shift_eV": 0.784, "weight_percent": 36}]}, "free_electrons": {"with_the_dopant": {"fermi_level_above_the_conduction_edge_eV": 0.679, "optical_mass_in_electron_masses": 0.356, "unscreened_plasma_energy_eV": 2.63}, "undoped_in_a_uniform_background": {"gap_change_eV": -0.053, "fermi_level_above_the_conduction_edge_eV": 0.766, "optical_mass_in_electron_masses": 0.353, "unscreened_plasma_energy_eV": 2.64}, "undoped_with_rigid_bands": {"fermi_level_above_the_conduction_edge_eV": 0.761, "optical_mass_in_electron_masses": 0.356, "unscreened_plasma_energy_eV": 2.64, "states_at_the_fermi_level_per_eV_cm3": 4e+21}}, "band_at_the_fermi_surface": {"slope_over_the_undoped_band's": 1.0, "at_each_pair_of_k_points": [1.0, 1.0], "with_only_the_seven_nearest_put_down_to_the_array": 0.99, "with_the_array's_own_slowing": 0.81, "weight_kept_percent": 80, "on_the_dopant_percent": 5.5, "mostly_in_its_shell": "s", "on_the_replaced_atom_when_undoped_percent": 1.1}, "scattering_potential_for_electrons_eV_ang3": 130.0, "impurity_bands_in_the_gap": [{"mean_eV": 0.4, "range_eV": [-0.02, 0.78], "filled_percent": 100, "on_the_dopant_percent": 33, "on_its_neighbours_percent": 13, "can_hold_electrons": 4}], "dopant's_own_levels": [{"shell": "p", "lies": "in the gap", "mean_eV": 0.37, "range_eV": [-0.09, 0.78], "filled_percent": 100, "on_the_dopant_percent": 33}], "energies_looked_at_eV": [-0.9, 5.3]}, "LAK, a meta-GGA made for gaps and bonding": {"k_mesh": "6×6×6, through Γ", "spin": "It was run without spin.", "outcome": "Each dopant gives 1 free electron to the host's conduction band, or 1.8×10²¹ cm⁻³.", "undoped_gap_eV": 2.132, "conduction_edge": {"shift_eV": -0.276, "weight_kept_percent": 92, "on_the_dopant_percent": 5.6}, "valence_edge": {"note": "It isn't well defined, since the dopant spreads its weight over levels that lie well apart.", "split_between": [{"shift_eV": -0.331, "weight_percent": 60}, {"shift_eV": 0.776, "weight_percent": 35}]}, "free_electrons": {"with_the_dopant": {"fermi_level_above_the_conduction_edge_eV": 0.604, "optical_mass_in_electron_masses": 0.386, "unscreened_plasma_energy_eV": 2.53}, "undoped_in_a_uniform_background": {"gap_change_eV": -0.06, "fermi_level_above_the_conduction_edge_eV": 0.699, "optical_mass_in_electron_masses": 0.384, "unscreened_plasma_energy_eV": 2.54}, "undoped_with_rigid_bands": {"fermi_level_above_the_conduction_edge_eV": 0.694, "optical_mass_in_electron_masses": 0.387, "unscreened_plasma_energy_eV": 2.53, "states_at_the_fermi_level_per_eV_cm3": 4.4e+21}}, "band_at_the_fermi_surface": {"slope_over_the_undoped_band's": 1.0, "at_each_pair_of_k_points": [1.0, 1.0], "with_only_the_seven_nearest_put_down_to_the_array": 0.99, "with_the_array's_own_slowing": 0.77, "weight_kept_percent": 77, "on_the_dopant_percent": 5.7, "mostly_in_its_shell": "s", "on_the_replaced_atom_when_undoped_percent": 1.1}, "scattering_potential_for_electrons_eV_ang3": 130.0, "impurity_bands_in_the_gap": [{"mean_eV": 0.42, "range_eV": [0.02, 0.78], "filled_percent": 100, "on_the_dopant_percent": 33, "on_its_neighbours_percent": 14, "can_hold_electrons": 4}], "dopant's_own_levels": [{"shell": "p", "lies": "in the gap", "mean_eV": 0.39, "range_eV": [-0.06, 0.78], "filled_percent": 100, "on_the_dopant_percent": 33}], "energies_looked_at_eV": [-0.8, 5.4]}, "agreement": "The methods agree on the number of free carriers. Against the rigid bands', the optical mass changes by no more than 8% in HSE06, r²SCAN, TASK and LAK."}, "repeat_in_a_second_code": {"method": "This case was drawn to be run in PBEsol in both VASP and Quantum ESPRESSO 7.5 (PseudoDojo's norm-conserving potentials, at 90 Ry), on the same structure and k-points. That tests the programs and potentials, and not the functional or our unfolding, since both take VASP's weights. Nor are these strains predictions, as the atoms aren't at rest in PBEsol.", "conduction_band's_slope_over_the_undoped_one's": {"VASP": 0.99, "Quantum ESPRESSO": 0.984, "difference_percent": -1}, "linear_strain_over_the_dopants'_density_ang3": {"VASP": 7.32, "Quantum ESPRESSO": 7.2, "difference_percent": -2}}, "run_times": ["PBEsol bands of the doped cell in Quantum ESPRESSO (54 atoms): 230 s on 32 vCPUs (Intel Xeon).", "PBEsol bands of the undoped cell in Quantum ESPRESSO (54 atoms): 204 s on 32 vCPUs (Intel Xeon)."]}